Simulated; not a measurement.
{"formula": "Ag2SnTe2S", "space_group": "Cmc2_1", "property": "surface energy and band edges", "of": {"face": "(0 0 1)", "terminations": ["half a plane of S, with 2 Te at 0.16 Å beneath it as cut", "half a plane of S, with Ag2Sn at 2.57 Å beneath it as cut"]}, "method": {"name": "r²SCAN+rVV10 on a slab", "program": "dft"}, "notes": ["The cut leaves half of one plane on each side, and a face that ends in a whole plane can have very different values.", "The slab's two sides differ, so its energy and stress are their means, and any pair of numbers is in the order of the terminations.", "The slab is bare and stoichiometric. A learned potential (PET-OMat) chose its cut and starting positions, from which r²SCAN+rVV10 relaxed it, with its middle held.", "The values leave out spin–orbit coupling.", "The remaining notes are on the crystal's structure and ground state.", "r²SCAN+rVV10 puts Cu's and Ag's filled d levels too high, so such a compound's gap is typically 0.6 to 1.1 eV too narrow, and can close."], "caution": "Some of these results are doubtful; see the notes after them.", "structure": {"cell": {"a": 13.343, "b": 7.507, "c": 7.085}, "sites": [["Ag", "8b", 0.1448, 0.1743, 0], ["Sn", "4a", 0, 0.3425, 0.4975], ["Te", "8b", 0.1694, 0.1762, 0.6142], ["S", "4a", 0, 0.3503, 0.1368]], "relaxed_in": "r²SCAN+rVV10", "starting_structure": "a calculated one from the Alexandria database", "slab": {"atoms": 72, "thickness_A": 21.3, "surface_cell": {"a": 7.65, "b": 13.09, "gamma": 88.7}}}, "values": {"mean_surface_energy_J_per_m2": null, "ionisation_energy_eV": null, "electron_affinity_eV": null}, "ground_state": {"method": "r²SCAN+rVV10", "program": "dft", "energy_above_hull_meV_per_atom": 72, "magnetic_order": "none"}, "notes_on_the_results": {"notes": ["More than 3.5 Å below the face, neighbouring atoms move 0.5 Å against each other as the slab relaxes, so it may no longer be a piece of this crystal. So its figures are unreliable, and none is given as a value.", "The cut breaks 4.0 Ag–Te (2.75 Å), 2.0 Ag–S (2.53 Å) and 2.0 Sn–S (2.51 to 2.56 Å) bonds per nm², for the two new faces together."], "on_the_method": {"known_error": "None applies, since it gives no value."}}, "run_times": {"this_property": ["The learned potential PET-OMat, first guess at the structure, which DFT may not use (12 atoms): 12 s on 4 vCPUs (AMD EPYC).", "The learned potential PET-OMat, screening and relaxations of candidate slabs, 3 runs (at most 128 atoms): from 95 s (1 face) to 8.4 min (12 faces) on 16 vCPUs (AMD EPYC), summing to 12 min.", "r²SCAN+rVV10 relaxation in a fixed cell, 9 runs (cell with vacuum): from 32 s (24 atoms, 12 k-points, 5 steps) to 11 min (72 atoms, 15 k-points, 15 steps) on 16 vCPUs (AMD EPYC), summing to 24 min.", "r²SCAN+rVV10 single point, 16 runs: from 9 s (24 atoms, 9 k-points, cell with vacuum) to 5.6 min (72 atoms, 40 k-points, cell with vacuum) on 16 vCPUs (AMD EPYC), summing to 23 min.", "r²SCAN+rVV10 single point, 4 runs: from 26 s (24 atoms, 9 k-points, cell with vacuum) to 45 s (12 atoms, 96 k-points) on 4 vCPUs (AMD EPYC), summing to 2.3 min.", "r²SCAN+rVV10 single point with band energies, 4 runs (cell with vacuum): from 53 s (36 atoms, 16 k-points, bands at 16 k-points) to 7.2 min (72 atoms, 40 k-points, bands at 17 k-points) on 16 vCPUs (AMD EPYC), summing to 10 min.", "r²SCAN+rVV10 single point with band energies, 2 runs (12 atoms, bands at 1 k-point): 18 s (48 k-points) and 23 s (64 k-points) on 4 vCPUs (AMD EPYC).", "HSE06 single point with band energies, 2 runs (12 atoms, 48 k-points): 66 s (bands at 3 k-points) and 78 s (bands at 4 k-points) on 16 vCPUs (AMD EPYC).", "HSE06 single point (12 atoms, 48 k-points): 2.5 min on 16 vCPUs (AMD EPYC).", "HSE06 single point, 2 runs (24 atoms, 9 k-points, cell with vacuum): 79 s to 1.9 min each on 16 vCPUs.", "Together these used 21 vCPU-hours.", "These runs were for 5 cuts of its faces together."]}}